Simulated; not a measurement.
{"formula": "Rb2ZrS3", "space_group": "Cmcm", "property": "effective masses", "method": {"name": "r²SCAN+rVV10 without spin–orbit coupling or phonons, as the bare bands' conductivity masses, averaged over each edge's carriers at 300 K", "program": "The DFT code and BoltzTraP2 26.3.1", "known_error": "In our tests against HSE06 with spin–orbit coupling, r²SCAN's mean masses were 8% off for the electrons of 12 semiconductors and 13% off for the holes of nine, which were mostly too light."}, "notes": ["A carrier's mass is the harmonic mean over directions.", "The distance to the next band is the least at one k-point, among the states within 0.1 eV of the edge.", "Coordinates of k are in the reciprocal axes of the conventional cell.", "The remaining notes are on the crystal's structure and ground state.", "The gap in r²SCAN+rVV10 is typically 20 to 30% too narrow, by our tests."], "values": {"electron_mass_mₑ": 0.82, "electron_masses_by_direction_mₑ": {"along c": 0.32, "along a": 2.5, "along b": 5.7}, "electron_density_of_states_mass_mₑ": 1.4, "effective_density_of_conduction_states_at_300_K_per_cm3": 4.1e+19, "conduction_bottom_at": "zone-boundary point k = (1, 0, 0)", "distance_to_the_next_conduction_band_eV": 0.97, "hole_mass_mₑ": 0.83, "hole_masses_by_direction_mₑ": {"along c": 0.36, "along b": 1.3, "along a": 23}, "hole_density_of_states_mass_mₑ": 1.7, "effective_density_of_valence_states_at_300_K_per_cm3": 5.8e+19, "valence_top_at": "zone-boundary point k = (1, 0, 0)", "distance_to_the_next_valence_band_eV": 0.12}, "structure": {"cell": {"a": 12.181, "b": 8.785, "c": 6.828}, "sites": [["Rb", "8g", 0.1573, 0.1635, 0.25], ["Zr", "4c", 0, 0.586, 0.25], ["S", "4c", 0, 0.8534, 0.25], ["S", "8e", 0.3595, 0, 0]], "relaxed_in": "r²SCAN+rVV10", "starting_structure": "a calculated one, made by putting other elements into a structure from the Materials Project or the Crystallography Open Database and relaxing it with the learned potential PET-OMat"}, "ground_state": {"method": "r²SCAN+rVV10", "program": "dft", "energy_above_hull_meV_per_atom": 0, "magnetic_order": "none"}, "run_times": {"this_property": ["r²SCAN+rVV10 single point with band energies, 5 runs (12 atoms, 36 k-points): from 5 s (bands at 32 k-points) to 16 s (bands at 320 k-points) on 16 vCPUs, summing to 60 s.", "BoltzTraP2, band interpolation and Boltzmann transport (12 atoms, 4 bands, 374 irreducible k-points): 6 s on 4 vCPUs (AMD EPYC).", "Together these used 16 vCPU-minutes."]}}